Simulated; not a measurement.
{"formula": "La2N2Se", "space_group": "C2/c", "property": "electric field gradients and quadrupole couplings", "method": {"name": "r²SCAN", "program": "dft", "known_error": "In our tests on 74 crystals, 83 quadrupole couplings of various elements lay typically 10% from the measured ones, and within 25% four times in five, though small ones can be far off."}, "notes": ["The gradients are for atoms at rest. Vzz is the tensor's principal value of largest size. A coupling is the size of eQVzz/h, for the isotope's tabulated quadrupole moment Q (Stone, IAEA, INDC(NDS)-0833, 2021)."], "caution": "Some of these results are doubtful; see the notes after them.", "values": {"sites": {"La": {"Vzz_1e21_V_per_m2": -10.2, "asymmetry": 0.84, "isotope": "139La", "quadrupole_coupling_size_MHz": 50.6, "highest_NQR_line_MHz": 10.0}, "N": {"Vzz_1e21_V_per_m2": 5.11, "asymmetry": 0.22, "Vzz_axis": "towards a neighbouring N", "isotope": "14N", "quadrupole_coupling_size_MHz": 2.53, "highest_NQR_line_MHz": 2.04}, "Se": {"Vzz_1e21_V_per_m2": -3.27, "asymmetry": 0.31}}}, "structure": {"cell": {"a": 14.236, "b": 4.257, "c": 6.76, "beta": 100.94}, "sites": [["La", "8f", 0.1474, 0.2162, 0.148], ["N", "8f", 0.2226, 0.3677, 0.5305], ["Se", "4e", 0, 0.7237, 0.25]], "relaxed_in": "r²SCAN", "starting_structure": "a calculated one from the Alexandria database"}, "ground_state": {"method": "r²SCAN", "program": "dft", "energy_above_hull_meV_per_atom": 0, "magnetic_order": "none"}, "notes_on_the_results": {"notes": ["By Löwdin's projections, N's p orbital along the axis of Vzz holds 1.11 electrons, and the two across it 1.42 each on average. These counts move charge from anions to cations, so they compare only between sites with like neighbours, and to about 0.03 electron. In our tests such counts followed large changes of a gradient, but not always those of about 10%.", "Where the asymmetry is near 1, Vzz's sign and axis say little.", "The remaining notes are on the crystal's structure and ground state.", "At its size, the gap in r²SCAN is typically 20 to 40% too narrow, by our tests, and can be under half the real one."]}, "run_times": {"this_property": ["r²SCAN single point with electric field gradients (10 atoms, 200 k-points): 19 s on 4 vCPUs (AMD EPYC).", "r²SCAN single point (10 atoms, 200 k-points): 19 s on 4 vCPUs (AMD EPYC).", "Together these used 2.5 vCPU-minutes."]}}